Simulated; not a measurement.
{"formula": "MgMo4Rh5", "space_group": "P4/mmm", "property": "relaxed structure and formation energy", "method": {"name": "r²SCAN", "program": "dft", "known_error": "On alloys and other crystals with few anions or none in our tests, it missed measured formation enthalpies by 0.05 eV per atom and volumes by 1.5% on average. Its competing phases and elements may have used any of our builds. Put on one zero, their energies agreed within 0.13 meV per atom in nine of ten, but about one magnetic run in fifty ended in another state."}, "notes": ["A learned potential took the relaxation's first steps, and DFT finished it. No distortion of lower symmetry was looked for, except any that an order of spins or orbitals brings, so the crystal may be unstable against one.", "The hull is built from a list of measured and predicted phases of these elements, in the same method. Most of those were relaxed by a learned potential and then loosely by DFT, which in a few left the potential's cell as it was.", "In our tests the cohesive energies of 22 transition metals missed by 0.4 eV per atom on average, and a compound carries its elements' errors in proportion.", "The states at the Fermi level are averaged over about 0.1 eV.", "A label such as Mo1 counts that element's sites, in the structure's order.", "The formation energy is relative to hcp Mg, bcc Mo and fcc Rh.", "Our list of phases has no other structure of this formula, so none was compared."], "values": {"formation_energy_eV_per_atom": -0.229, "energy_above_hull_meV_per_atom": 31, "cohesive_energy_eV_per_atom": 5.37, "band_gap_eV": 0.0, "states_at_fermi_level_per_eV_per_atom": 0.53, "unenhanced_sommerfeld_coefficient_mJ_per_K2_per_mol_of_atoms": 1.25, "density_g_per_cm3": 10.53, "volume_Å3_per_atom": 14.55, "magnetic_order": "none", "dimensions_of_bonding": 3, "is_polar": false, "nearest_neighbours_Å": {"Mo–Rh": 2.66, "Mg–Rh": 2.74}, "neighbours": {"Mg": "8 Rh at 2.74 Å and 4 Mg at 2.77 Å [cuboctahedron]", "Mo1": "8 Rh (4 at 2.66 and 4 at 2.76 Å) and 4 Mo at 2.77 Å [cuboctahedron]", "Mo2": "8 Rh (4 at 2.73 and 4 at 2.75 Å) and 4 Mo at 2.77 Å [cuboctahedron]", "Rh1": "8 Mo at 2.75 Å and 4 Rh at 2.77 Å [cuboctahedron]", "Rh2": "4 Mo at 2.66 Å, 4 Mg at 2.74 Å and 4 Rh at 2.77 Å [cuboctahedron]", "Rh3": "8 Mo (4 at 2.73 and 4 at 2.76 Å) and 4 Rh at 2.77 Å [cuboctahedron]"}, "shortest_distances_of_other_pairs_Å": {"Mg–Mo": 3.71}, "lowest_mixture_of_other_formulas": [{"formula": "MoRh2", "space_group": "Pnma", "share_of_atoms": 0.57, "formation_energy_eV_per_atom": -0.256, "structure_is_from": "Alexandria"}, {"formula": "Mg5MoRh6", "space_group": "Immm", "share_of_atoms": 0.24, "formation_energy_eV_per_atom": -0.477, "structure_is_by_analogy": true}, {"formula": "Mo", "share_of_atoms": 0.19}], "energy_above_that_mixture_meV_per_atom": 31}, "structure": {"cell": {"a": 2.768, "c": 18.99}, "sites": [["Mg", "1a", 0, 0, 0], ["Mo", "2g", 0, 0, 0.1956], ["Mo", "2g", 0, 0, 0.3986], ["Rh", "1d", 0.5, 0.5, 0.5], ["Rh", "2h", 0.5, 0.5, 0.1008], ["Rh", "2h", 0.5, 0.5, 0.2982]], "relaxed_in": "r²SCAN", "before_relaxation": {"source": "a calculated one from the Alexandria database", "space_group": "P4/mmm", "cell": {"a": 2.792, "c": 19.148}, "sites": [["Mg", "1a", 0, 0, 0], ["Mo", "2g", 0, 0, 0.1952], ["Mo", "2g", 0, 0, 0.3985], ["Rh", "1d", 0.5, 0.5, 0.5], ["Rh", "2h", 0.5, 0.5, 0.1004], ["Rh", "2h", 0.5, 0.5, 0.2978]]}}, "notes_on_the_results": {"notes": ["No lower state came from starting with parallel or opposed spins."]}, "run_times": {"relaxation_and_ground_state": ["The learned potential PET-MAD, first guess at the structure, which DFT may not use (10 atoms): 10 s on 4 vCPUs (AMD EPYC).", "r²SCAN single point, 10 runs (10 atoms): from 9 s (64 k-points, spin-polarised) to 25 s (242 k-points, spin-polarised, light settings) on 4 vCPUs (AMD EPYC), summing to 2.7 min.", "r²SCAN single point, 2 runs (20 atoms, 128 k-points, spin-polarised, light settings): 11 to 12 s each on 16 vCPUs (AMD EPYC).", "r²SCAN relaxation (10 atoms, 256 k-points, 5 steps): 15 s on 4 vCPUs (AMD EPYC).", "r²SCAN relaxation (10 atoms, 676 k-points, 3 steps): 9 s on 16 vCPUs (AMD EPYC).", "r²SCAN single point with band energies (10 atoms, 392 k-points, bands at 177 k-points): 10 s on 16 vCPUs (AMD EPYC).", "Together these used 24 vCPU-minutes."]}}